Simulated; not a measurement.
{"formula": "Ca2ScIrO6", "space_group": "P2_1/c", "property": "Bader charges", "method": {"name": "r²SCAN, with Bader's analysis of the density", "program": "our DFT code", "known_error": "In our tests on over 100 crystals, our DFT code's and VASP's mean charges of an element differed by 0.01 e in the median, and by about 0.3 e at most, in perchlorates, where our DFT code's match a calculation with all the electrons."}, "notes": ["A Bader charge is not an oxidation state: in a salt it's usually smaller, and in an alloy it also counts how the atoms share the space.", "Our own script averages the atoms' charges, and gives any maximum of the density on a bond between two like atoms of a non-metal or metalloid to those atoms.", "Electrons between the atoms, as in an electride, count as an atom's unless the density has a maximum there.", "The values leave out spin–orbit coupling.", "The remaining notes are on the crystal's structure and ground state.", "Without a U, r²SCAN can turn an insulating oxide or halide with moments into a metal.", "The magnetic orders were compared without spin–orbit coupling, which is strong on Ir, and can change which is lowest.", "r²SCAN can give a metal moments that are too large, or that the real one lacks, and can choose the wrong order."], "caution": "The crystal's structure or ground state is in some doubt; see the notes after the results.", "structure": {"cell": {"a": 5.443, "b": 5.61, "c": 9.472, "beta": 124.76}, "sites": [["Ca", "4e", 0.2637, 0.0543, 0.7498], ["Sc", "2a", 0, 0, 0], ["Ir", "2d", 0.5, 0, 0.5], ["O", "4e", 0.1648, 0.0286, 0.2579], ["O", "4e", 0.2567, 0.6976, 0.0477], ["O", "4e", 0.3572, 0.2118, 0.0498]], "relaxed_in": "r²SCAN", "starting_structure": "a calculated one from the Alexandria database"}, "values": {"mean_charges_e": {"Ca": 1.61, "Sc": 2.07, "Ir": 2.04, "O": -1.22}, "mean_basin_volumes_Å3": {"Ca": 11.5, "Sc": 8.1, "Ir": 11.1, "O": 12.8}}, "ground_state": {"method": "r²SCAN", "program": "our DFT code", "energy_above_hull_meV_per_atom": 0, "magnetic_order": "ferromagnetic"}, "notes_on_the_results": {"notes": ["The remaining notes are on the crystal's structure and ground state.", "The gap depends on the magnetic order: on the k-points of the final runs in r²SCAN, an order with opposed spins at +8.5 meV per Ir has a gap of about 0.3 eV, where the given order has none.", "Spin–orbit coupling takes the ground state's density of states at the Fermi level from 0.32 to 0.25 per eV per atom.", "By the formula's charges, its Ir has four 5d electrons, and in an octahedron spin–orbit coupling usually leaves such an ion with no moment (J = 0). So the real crystal may well have no moments on Ir, and no order of them. In our tests K₂OsBr₆ and Ba₂YIrO₆ kept their moments even with the coupling, though both are really non-magnetic (Warzanowski et al., doi:10.1103/PhysRevB.108.125120, 2023; and Hammerath et al., arXiv:1707.06027, 2017)."]}, "run_times": {"this_property": ["Our DFT code, r²SCAN single point with Bader charges (20 atoms, 378 k-points, spin-polarised): 44 s on 16 vCPUs (AMD EPYC)."]}}